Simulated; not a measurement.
{"formula": "Sc3Ni8Rh", "space_group": "R3m", "property": "orbital make-up of the electronic states", "method": {"name": "r²SCAN, with Löwdin's projections of the states", "program": "our DFT code", "known_error": "In our tests on 61 crystals, our DFT code and VASP agreed within 0.05 eV on a centre and 1 point on a share nine times in ten, but another choice of orbitals often changes a share by 10 to 60% of itself, and typically moves a centre by 0.1 eV, or by 0.3 for an early metal's d and 0.7 for a metal's p."}, "notes": ["Our DFT code projects the states on free atoms' orbitals, made orthogonal by Löwdin's method, and our own script averages over energy, so counts and shares are approximate.", "A shell's centre is the mean energy of the middle 80% of its filled states, over all its element's atoms, and its marks are the means around their 10% and 90% points. Its count includes its share of the bonds, so a formally empty shell has one too.", "Energies are from the Fermi level, and states are counted down to −12 eV, or −17 for Sc 3d. A shell may have gaps between its marks, so its centre is a mean and needn't be a level. Weight in a distant band can pull a mark far out, and the centre too.", "Densities of states are of both spins, and are converged to about 5%, except beside narrow peaks and in dips. Those at the Fermi level are averaged over about 0.1 eV, so beside a steep edge they take in its tail.", "The rest of the states lies in shells that aren't named, such as most elements' outer s, or in no orbital, as between the atoms. Most metals' empty p shells aren't projected on, so their neighbours' counts and shares take in part of that weight.", "The d shell of Sc is wide enough to take in part of the neighbours' states, so its weight in the filled states and at the Fermi level can be too high."], "caution": "The crystal's structure or ground state is in some doubt; see the notes after the results.", "values": {"filled_shells": {"Sc 3d": {"electrons_per_atom": 1.9, "centre_eV": -2.39, "lower_mark_eV": -4.5, "upper_mark_eV": -0.4}, "Ni 3d": {"electrons_per_atom": 8.8, "centre_eV": -2.05, "lower_mark_eV": -3.6, "upper_mark_eV": -0.6}, "Rh 4d": {"electrons_per_atom": 8.5, "centre_eV": -2.21, "lower_mark_eV": -4.1, "upper_mark_eV": -0.5}}, "states_at_the_fermi_level_per_eV_per_atom": 0.82, "mean_states_per_eV_per_atom_in_ranges_from_the_fermi_level": {"−1.5 to 0 eV": 1.75, "−0.3 to 0 eV": 1.15, "0 to 0.3 eV": 0.67, "0 to 1.5 eV": 0.67}, "shares_at_the_fermi_level_percent": {"Ni 3d": 60, "Sc 3d": 15, "Rh 4d": 10, "the rest": 15}, "states_at_the_fermi_level_per_eV_per_atom_of_its_element": {"Sc 3d": 0.48, "Ni 3d": 0.74, "Rh 4d": 1.03}}, "structure": {"cell": {"a": 4.786, "c": 23.528}, "sites": [["Sc", "3a", 0, 0, 0], ["Sc", "3a", 0, 0, 0.1312], ["Sc", "3a", 0, 0, 0.5183], ["Ni", "3a", 0, 0, 0.3198], ["Ni", "3a", 0, 0, 0.8198], ["Ni", "9b", 0.1667, 0.8333, 0.403], ["Ni", "9b", 0.1687, 0.8313, 0.9031], ["Rh", "3a", 0, 0, 0.637]], "relaxed_in": "r²SCAN", "starting_structure": "a calculated one from the Alexandria database"}, "ground_state": {"method": "r²SCAN", "program": "our DFT code", "energy_above_hull_meV_per_atom": 34, "magnetic_order": "ferromagnetic"}, "notes_on_the_results": {"notes": ["Within 1.5 eV of the Fermi level the density of states, per eV and atom and averaged over about 0.1 eV, is highest (2.35) at −1.10 eV. Within 1.5 eV of the Fermi level it is lowest (0.52) at +0.90 eV.", "The remaining notes are on the crystal's structure and ground state.", "DFT often gives a metal weak moments that the real one lacks, so this one's may not be real.", "The ground state leaves out spin–orbit coupling, which is strong on Rh, and can change or remove the moments, and with them the order and any gap."]}, "run_times": {"this_property": ["Our DFT code, r²SCAN single point with density of states (12 atoms, 9×9×9 k-mesh, 16×16×16 k-mesh for the density of states, spin-polarised): 3.2 min on 16 vCPUs (AMD EPYC)."]}}